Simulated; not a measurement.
{"formula": "Na6BiF12", "space_group": "P-1", "property": "relaxed structure and formation energy", "method": {"name": "r²SCAN", "program": "dft", "known_error": "On oxides and halides in our tests, it missed measured formation enthalpies by 0.07 eV per atom and volumes by 1% on average. Its competing phases and elements may have used any of our builds. Put on one zero, their energies agreed within 0.13 meV per atom in nine of ten, but about one magnetic run in fifty ended in another state."}, "notes": ["The values with spin–orbit coupling rest on a further run, with no atom moved and the spins started along c. All the others leave it out. In our tests on four compounds of Pb, formation energies lay 0.12 eV per atom below measured enthalpies on average without the coupling, and 0.03 below with it.", "The hull is built from a list of measured and predicted phases of these elements, in the same method. Most of those were relaxed by a learned potential and then loosely by DFT, which in a few left the potential's cell as it was.", "Without spin–orbit coupling, which lowers free atoms of Tl, Pb, Bi and Po, the cohesive energy is too high.", "A label such as Na1 counts that element's sites, in the structure's order.", "The formation energy is relative to bcc Na, rhombohedral Bi and F₂ molecules.", "Our list of phases has no other structure of this formula, so none was compared.", "Where the moments lie on non-metals, the gap in r²SCAN can be far narrower than a hybrid functional's.", "r²SCAN can choose the wrong magnetic order, or give one to a crystal that really has none."], "structure": {"cell": {"a": 6.238, "b": 6.371, "c": 7.016, "alpha": 72.4, "beta": 83.79, "gamma": 89.04}, "sites": [["Na", "2i", 0.1084, 0.3615, 0.3831], ["Na", "2i", 0.3528, 0.6293, 0.8422], ["Na", "2i", 0.4549, 0.746, 0.3556], ["Bi", "1a", 0, 0, 0], ["F", "2i", 0.024, 0.2837, 0.0661], ["F", "2i", 0.0694, 0.8616, 0.2842], ["F", "2i", 0.2357, 0.5113, 0.6054], ["F", "2i", 0.3127, 0.0127, 0.8955], ["F", "2i", 0.3541, 0.56, 0.1632], ["F", "2i", 0.4154, 0.1141, 0.4081]], "relaxed_in": "r²SCAN", "before_relaxation": {"source": "a calculated one from the Alexandria database", "space_group": "R-3", "cell": {"a": 10.247, "c": 9.778}, "sites": [["Na", "18f", 0.0172, 0.2326, 0.6288], ["Bi", "3a", 0, 0, 0], ["F", "18f", 0.0152, 0.2226, 0.3945], ["F", "18f", 0.0177, 0.1735, 0.8812]]}}, "values": {"formation_energy_eV_per_atom": -2.485, "energy_above_hull_meV_per_atom": 80, "cohesive_energy_eV_per_atom": 3.5, "band_gap_eV": 1.2, "gap_is_direct": false, "least_direct_gap_eV": 1.21, "density_g_per_cm3": 3.61, "volume_Å3_per_atom": 13.9, "magnetic_order": "ferromagnetic", "kind_of_order_is_decided_in_this_method": true, "net_moment_μB_per_formula_unit": 1.0, "formation_energy_with_spin_orbit_eV_per_atom": -2.457, "band_gap_with_spin_orbit_eV": 1.2, "dimensions_of_bonding": 3, "is_polar": false, "nearest_neighbours_Å": {"Bi–F": 2.0, "F–F": 2.0, "Na–F": 2.16}, "neighbours": {"Na1": "6 F at 2.17 to 2.53 Å [1 more F at 3.06 Å]", "Na2": "7 F (6 at 2.16 to 2.58 and 1 at 2.98 Å)", "Na3": "7 F at 2.19 to 2.56 Å", "Bi": "6 F (2 at 2.00 and 4 at 2.01 Å) [BiF₆ octahedron, angles 84 to 96°]", "F1": "1 Bi at 2.01 Å and 3 Na (1 at 2.47, 1 at 2.53 and 1 at 2.98 Å)", "F2 and F4": "1 Bi at 2.00 to 2.01 Å and 2 Na at 2.33 to 2.58 Å", "F3": "5 Na at 2.21 to 2.49 Å", "F5": "4 Na at 2.16 to 2.19 Å", "F6": "1 F at 2.00 Å and 4 Na at 2.32 to 2.49 Å"}, "shortest_distances_of_other_pairs_Å": {"Na–Na": 2.97, "Na–Bi": 3.54}, "lowest_mixture_of_other_formulas": [{"formula": "Na3BiF8", "space_group": "C2/c", "share_of_atoms": 0.632, "formation_energy_eV_per_atom": -2.581, "structure_is_by_analogy": true}, {"formula": "NaF", "space_group": "Fm-3m", "share_of_atoms": 0.316, "formation_energy_eV_per_atom": -2.951, "structure_is_from": "the Materials Project"}, {"formula": "F2", "space_group": "C2/c", "share_of_atoms": 0.053, "formation_energy_eV_per_atom": -0.048, "structure_is_from": "the Materials Project"}], "energy_above_that_mixture_meV_per_atom": 80}, "notes_on_the_results": {"notes": ["DFT reaches this structure both by itself and after a learned potential has taken the relaxation's first steps. No distortion of lower symmetry was looked for, except any that an order of spins or orbitals brings, so the crystal may be unstable against one.", "The crystal's relaxation began in space group R-3 with 19 atoms in the primitive cell, and didn't keep that symmetry.", "Through its 6 F, Na1 shares edges with 7 Na, and corners with 3 Na (Na–F–Na 131 to 175°) and 2 Bi. Through its 7 F, Na2 shares edges with 8 Na and 1 Bi, and corners with 2 Na and 1 Bi. Through its 7 F, Na3 shares edges with 8 Na, and corners with 3 Na and 2 Bi. Through its 6 F, Bi shares edges with 2 Na, and corners with 10 Na.", "The band gap is indirect, from the zone-boundary point k = (0.5, 0, 0.5) to the zone-boundary point k = (0, 0, 0.5). Both edges of the gap belong to the minority spin. The least direct gap within one spin lies at a point near k = (0.25, −0.07, 0.33). Here k is in the reciprocal axes of the conventional cell."]}, "run_times": {"relaxation_and_ground_state": ["The learned potential PET-MAD, first guess at the structure, which DFT may not use (19 atoms): 16 s on 4 vCPUs (AMD EPYC).", "r²SCAN single point, 3 runs (19 atoms): from 14 s (81 k-points, light settings) to 33 s (54 k-points, spin-polarised) on 4 vCPUs (Intel Xeon), summing to 62 s.", "r²SCAN single point, 13 runs (spin-polarised): from 4 s (19 atoms, 100 k-points, light settings) to 42 s (19 atoms, 81 k-points, light settings) on 16 vCPUs, summing to 3.8 min.", "r²SCAN relaxation, 4 runs (19 atoms, spin-polarised): from 10 s (36 k-points, 2 steps) to 3.6 min (160 k-points, 14 steps) on 16 vCPUs (Intel Xeon), summing to 4.8 min.", "r²SCAN single point with band energies, 3 runs (19 atoms, spin-polarised): from 12 s (24 k-points, bands at 20 k-points) to 23 s (150 k-points, bands at 156 k-points) on 16 vCPUs, summing to 49 s.", "r²SCAN+SOC single point with band energies (19 atoms, 24 k-points, bands at 20 k-points): 43 s on 16 vCPUs (Intel Xeon).", "Together these used 2.8 vCPU-hours."]}}